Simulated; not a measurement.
{"formula": "Sr2Pt3AgAs4", "space_group": "P-4m2", "property": "orbital make-up of the electronic states", "method": {"name": "r²SCAN, with Löwdin's projections of the states", "program": "our DFT code", "known_error": "In our tests on 61 crystals, our DFT code and VASP agreed within 0.05 eV on a centre and 1 point on a share nine times in ten, but another choice of orbitals often changes a share by 10 to 60% of itself, and typically moves a centre by 0.1 eV, or by 0.3 for an early metal's d and 0.7 for a metal's p."}, "notes": ["Our DFT code projects the states on free atoms' orbitals, made orthogonal by Löwdin's method, and our own script averages over energy, so counts and shares are approximate.", "A shell's centre is the mean energy of the middle 80% of its filled states, over all its element's atoms, and its marks are the means around their 10% and 90% points. Its count includes its share of the bonds, so a formally empty shell has one too.", "Energies are from the Fermi level, and states are counted down to −12 eV, or −17 for As 4s and As 4p. A shell may have gaps between its marks, so its centre is a mean and needn't be a level. Weight in a distant band can pull a mark far out, and the centre too.", "Densities of states are of both spins, and are converged to about 5%, except beside narrow peaks and in dips. Those at the Fermi level are averaged over about 0.1 eV, so beside a steep edge they take in its tail.", "The rest of the states lies in shells that aren't named, such as most elements' outer s, or in no orbital, as between the atoms. Most metals' empty p shells aren't projected on, so their neighbours' counts and shares take in part of that weight.", "The empty d shell of Sr is projected on for the shares, and not for the counts.", "The d shell of Sr is wide enough to take in part of the neighbours' states, so its weight at the Fermi level can be too high.", "These states are calculated without spin–orbit coupling, which would split Pt 5d."], "values": {"filled_shells": {"Pt 5d": {"electrons_per_atom": 9.0, "centre_eV": -3.55, "lower_mark_eV": -5.7, "upper_mark_eV": -1.3}, "Ag 4d": {"electrons_per_atom": 9.8, "centre_eV": -4.99, "lower_mark_eV": -5.9, "upper_mark_eV": -3.4}, "As 4s": {"electrons_per_atom": 1.8, "centre_eV": -11.34, "lower_mark_eV": -12.9, "upper_mark_eV": -4.2}, "As 4p": {"electrons_per_atom": 3.8, "centre_eV": -3.82, "lower_mark_eV": -6.4, "upper_mark_eV": -0.7}}, "states_at_the_fermi_level_per_eV_per_atom": 0.27, "mean_states_per_eV_per_atom_in_ranges_from_the_fermi_level": {"−1.5 to 0 eV": 0.55, "−0.3 to 0 eV": 0.42, "0 to 0.3 eV": 0.26, "0 to 1.5 eV": 0.28}, "shares_at_the_fermi_level_percent": {"As 4p": 42, "Pt 5d": 29, "Sr 4d": 12, "As 4s": 6, "Ag 4d": 3, "the rest": 9}, "states_at_the_fermi_level_per_eV_per_atom_of_its_element": {"Sr 4d": 0.16, "Pt 5d": 0.26, "Ag 4d": 0.072, "As 4s": 0.038, "As 4p": 0.29}}, "structure": {"cell": {"a": 4.477, "c": 10.197}, "sites": [["Sr", "2g", 0, 0.5, 0.2518], ["Pt", "1a", 0, 0, 0], ["Pt", "2g", 0, 0.5, 0.6146], ["Ag", "1b", 0.5, 0.5, 0], ["As", "1c", 0.5, 0.5, 0.5], ["As", "1d", 0, 0, 0.5], ["As", "2g", 0, 0.5, 0.8589]], "relaxed_in": "r²SCAN", "starting_structure": "a calculated one from the Alexandria database"}, "ground_state": {"method": "r²SCAN", "program": "our DFT code", "energy_above_hull_meV_per_atom": 89, "magnetic_order": "none"}, "notes_on_the_results": {"notes": ["Within 1.5 eV of the Fermi level the density of states, per eV and atom and averaged over about 0.1 eV, is highest (0.70) at −1.25 eV. Within 1.5 eV of the Fermi level it is lowest (0.23) at +0.45 eV."]}, "run_times": {"this_property": ["Our DFT code, r²SCAN single point with density of states, 2 runs (10 atoms, 256 k-points, 1,575-point k-mesh for the density of states): 33 to 39 s each on 16 vCPUs (AMD EPYC).", "Of these, the runs added for the analysis of the shells (methods run: r²SCAN) used 8.8 vCPU-minutes.", "Of these, the runs added for the analysis of the Fermi level (methods run: r²SCAN) used 10 vCPU-minutes.", "A calculation may also rest on runs that weren't added for it."]}}